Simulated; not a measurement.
{"formula": "La6In5Sn", "space_group": "Cmmm", "property": "electric field gradients and quadrupole couplings", "method": {"name": "r²SCAN", "program": "dft", "known_error": "In our tests on 74 crystals, 83 quadrupole couplings of various elements lay typically 10% from the measured ones, and within 25% four times in five, though small ones can be far off."}, "notes": ["The gradients are for atoms at rest. Vzz is the tensor's principal value of largest size. A coupling is the size of eQVzz/h, for the isotope's tabulated quadrupole moment Q (Stone, IAEA, INDC(NDS)-0833, 2021). A site's number counts its element's sites in the structure's order.", "Spin–orbit coupling is left out, which can move the gradients at and beside In and Sn. In our tests it moved some heavy elements' by next to nothing, and Bi's in Bi₂Se₃ by over half."], "caution": "Some of these results are doubtful; see the notes after them.", "structure": {"cell": {"a": 5.588, "b": 16.812, "c": 7.905}, "sites": [["La", "4k", 0, 0, 0.2545], ["La", "8n", 0, 0.3356, 0.2488], ["In", "2b", 0.5, 0, 0], ["In", "4i", 0, 0.1671, 0], ["In", "4j", 0, 0.1725, 0.5], ["Sn", "2c", 0.5, 0, 0.5]], "relaxed_in": "r²SCAN", "starting_structure": "a calculated one from the Alexandria database"}, "values": {"sites": {"La1": {"Vzz_1e21_V_per_m2": -1.17, "asymmetry": 0.06, "isotope": "139La", "quadrupole_coupling_size_MHz": 5.83, "highest_NQR_line_MHz": 1.25}, "La2": {"Vzz_1e21_V_per_m2": -0.77, "asymmetry": 0.22, "isotope": "139La", "quadrupole_coupling_size_MHz": 3.86, "highest_NQR_line_MHz": 0.822}, "In1": {"Vzz_1e21_V_per_m2": -2.93, "asymmetry": 0.98, "isotope": "115In", "quadrupole_coupling_size_MHz": 54.7, "highest_NQR_line_MHz": 8.36}, "In2": {"Vzz_1e21_V_per_m2": -1.06, "asymmetry": 0.18, "Vzz_axis": "along a", "isotope": "115In", "quadrupole_coupling_size_MHz": 19.8, "highest_NQR_line_MHz": 3.3}, "In3": {"Vzz_1e21_V_per_m2": -2.04, "asymmetry": 0.17, "Vzz_axis": "along c", "isotope": "115In", "quadrupole_coupling_size_MHz": 38.1, "highest_NQR_line_MHz": 6.33}, "Sn": {"Vzz_1e21_V_per_m2": 2.4, "asymmetry": 0.29}}}, "ground_state": {"method": "r²SCAN", "program": "dft", "energy_above_hull_meV_per_atom": 49, "magnetic_order": "none"}, "notes_on_the_results": {"notes": ["At In2, a coarser mesh of k-points changes the gradient by 15%.", "At In3, a coarser mesh of k-points changes the gradient by 7%.", "By Löwdin's projections, In1's p orbital along the axis of Vzz holds 0.73 electrons, and the two across it 0.71 each on average; In2's p orbital along the axis of Vzz holds 0.72 electrons, and the two across it 0.71 each on average; In3's p orbital along the axis of Vzz holds 0.73 electrons, and the two across it 0.70 each on average. These counts move charge from anions to cations, so they compare only between sites with like neighbours, and to about 0.03 electron. In our tests an imbalance of under 0.2 electron followed the gradient poorly.", "At La1, La2 and Sn, a coarser mesh of k-points may change the gradient by up to a quarter, or by 0.04 × 10²¹ V/m² where it is small.", "Where the asymmetry is near 1, Vzz's sign and axis say little."]}, "run_times": {"this_property": ["r²SCAN single point with electric field gradients, 2 runs (12 atoms): 12 s (300 k-points) and 21 s (540 k-points) on 16 vCPUs (AMD EPYC).", "r²SCAN single point (12 atoms, 300 k-points): 19 s on 16 vCPUs (AMD EPYC).", "Together these used 14 vCPU-minutes."]}}